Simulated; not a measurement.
{"formula": "AgCuHgSiSe4", "space_group": "I-4", "property": "point defect", "of": {"defect": "Al on Si's site"}, "method": {"name": "DD-RSH-CAM supercell at one k-point, with the atoms held where r²SCAN left them after a search in PBEsol, and corrected for its size", "program": "VASP 6.6.1, with our DFT code for the band gap and the permittivities, and pydefect 0.10.1 for the correction", "known_error": "Four deep acceptors' levels were 0.4 to 1.2 eV deeper than measured."}, "notes": ["Those differ slightly, which adds to the error of any difference between the runs, and can by itself fail a check.", "Only the nearest neighbours are listed, so longer bonds may be left out.", "The remaining notes are on the crystal's structure and ground state.", "r²SCAN puts Cu's and Ag's filled d levels too high, so such a compound's gap is typically 0.6 to 1.1 eV too narrow, and can close."], "caution": "Some of these results are doubtful; see the notes after them.", "values": {"host_band_gap_eV": 1.12, "stable_charges": [0, -1], "transition_levels": [{"charges": "0/-1", "above_valence_band_eV": null, "below_conduction_band_eV": null}]}, "structure": {"cell": {"a": 5.864, "c": 11.209}, "sites": [["Ag", "2a", 0, 0, 0], ["Cu", "2b", 0, 0, 0.5], ["Hg", "2c", 0, 0.5, 0.25], ["Si", "2d", 0, 0.5, 0.75], ["Se", "8g", 0.2034, 0.2641, 0.6251]], "relaxed_in": "r²SCAN", "starting_structure": "a calculated one from the Open Quantum Materials Database"}, "ground_state": {"method": "r²SCAN", "program": "our DFT code", "energy_above_hull_meV_per_atom": 8, "magnetic_order": "none"}, "notes_on_the_results": {"notes": ["Charges from +1 to −1 were calculated, in a supercell of 48 atoms whose images lie 10.8 Å apart. There, at one mean-value k-point, away from Γ, VASP relaxed six defect structures with PBEsol, and then, with r²SCAN, the best at each charge that the defect held. A relaxation stops, often at its first step in the second functional, once it is predicted to gain under 4 meV more in the first or 8 meV in the second, and that gain is counted. One that runs out of steps may have up to 50 meV left. The size correction (after Kumagai and Oba) uses a static permittivity of 11.9 to 18.4 by axis, from our DFT code's perturbation theory with r²SCAN. That functional gives this crystal a direct gap of only 0.17 eV, so the permittivity is a rough one, from a coarse k-mesh that avoids the points of high symmetry.", "VASP then ran DD-RSH-CAM on two of the defect's structures and on the perfect cell, with the atoms held. Those are the states that were stable in r²SCAN or might become so, and the hybrid hasn't tested any other charge. The valence-band top is the perfect cell's highest level, moved by r²SCAN's step from its k-point to the true top, and the gap of 1.1 eV is DD-RSH-CAM's by our DFT code. These values leave out spin–orbit coupling, which narrows the ground state's gap by 0.04 eV. DD-RSH-CAM's share of exact exchange falls from 100% at short range to 8% at long range, which is the inverse of the crystal's electronic permittivity, and is half way between at 0.4 Å. In our tests DD-RSH-CAM gives Cu₂O its measured gap, but makes those of CuCl, CuBr and CuI 0.5 to 0.8 eV too wide.", "A carrier is widely spread in the hybrid. In so small a cell its exchange with itself and the size correction then make its level too deep, so that isn't settled. In our tests such acceptors came out 0.15 to 0.35 eV deeper than measured.", "As the Fermi level rises through the gap, the defect's charge goes from 0 to −1. (0/−1) isn't settled, and came out 0.23 eV above the valence-band top and 0.89 eV below the conduction-band bottom. No positive state was found to be stable in the gap.", "Counting from the valence-band top, the study from r²SCAN's energies, in HSE06's gap of 0.8 eV, has (0/−1) shallow, about 0.036 eV from the valence-band top by a hydrogen-like model.", "At a charge of −1, it has 4 Se at 2.38 Å, where Si had 4 Se at 2.30 Å. At a charge of 0, with one unpaired electron and 43% of the atoms' spin on two Cu and three Se, it has 4 Se at 2.39 Å, where Si had 4 Se at 2.30 Å.", "At a charge of 0 a carrier has a wide orbital, which in so small a cell gains up to 0.15 eV too much by exchange with itself, so it may be bound that much less."]}, "run_times": {"this_property": ["Our DFT code, r²SCAN DFPT permittivity and Born charges with their ground state (8 atoms, 200 k-points, 12×12×12 k-mesh for the density and further k-points of its own for the field's response): 3.5 min on 16 vCPUs (AMD EPYC).", "Our DFT code, RPA@r²SCAN dielectric matrix at one q-point with its ground state (8 atoms, 4 k-points, 804 empty bands, 150 eV screening cutoff): 19 s on 16 vCPUs (AMD EPYC).", "Our DFT code, DD-RSH-CAM single point (8 atoms, 75 k-points): 65 s on 16 vCPUs (AMD EPYC).", "Our DFT code, DD-RSH-CAM's screened stand-in single point with band energies (8 atoms, 75 k-points, bands at 2 k-points): 59 s on 16 vCPUs (AMD EPYC).", "Our DFT code, r²SCAN single point (8 atoms, 4×4×4 k-mesh): 10 s on 4 vCPUs (AMD EPYC).", "Our DFT code, HSE06 single point with band energies, 2 runs (8 atoms, 75 k-points): 58 s (bands at 2 k-points) and 87 s (bands at 3 k-points) on 16 vCPUs (AMD EPYC).", "Our DFT code, HSE06 single point (8 atoms, 75 k-points): 43 s on 16 vCPUs (AMD EPYC).", "Our DFT code, r²SCAN single point with band energies (8 atoms, 5×5×5 k-mesh, bands at 4 k-points): 13 s on 4 vCPUs (AMD EPYC).", "Our DFT code, r²SCAN DFPT permittivity and Born charges with their ground state (8 atoms, 4×4×4 k-mesh): 3.9 min on 16 vCPUs (AMD EPYC).", "Our DFT code, r²SCAN DFPT Γ-point phonons with their ground state (8 atoms, 4×4×4 k-mesh): 9.1 min on 16 vCPUs (AMD EPYC).", "pydefect, finite-size charge corrections, 6 runs: 2 to 3 s each on 4 vCPUs (AMD EPYC), summing to 16 s.", "Its runs, timed or not, include those on the perfect crystal, and the semilocal search for the defect's structures."]}}